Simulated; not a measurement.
{"formula": "Pm2Cl3", "space_group": "C2/m", "property": "band gap", "method": {"name": "HSE06, without phonons or spin–orbit coupling", "program": "our DFT code", "known_error": "In our tests on six semiconductors with 4f electrons in the core, HSE06's gap was narrower than the measured one, mostly an edge of absorption, by 0.35 eV on average and by up to 0.6."}, "notes": ["HSE06's band edges were sought on its k-mesh, at points where the ground state's bands lie at or near their edges, and where its own levels pointed to a narrower gap. So a place that symmetry doesn't fix is usually taken from those bands, and is only rough.", "Real 4f levels can lie within the gap, and absorb light below it.", "Coordinates of k are in the reciprocal axes of the conventional cell.", "The remaining notes are on the crystal's structure and ground state.", "Pm is calculated as trivalent, with its 4f electrons held in the core, so their moment and levels are left out. Its PAW file is pslibrary's, regenerated with an added f projector that was set by agreement with VASP.", "Going by its neighbours Nd and Sm, Pm is probably divalent in salts such as its diiodide, but is held trivalent here. This crystal's salt-forming anions can't take three electrons from each Pm, so it may really hold Pm²⁺, with another gap, volume and energy, or lie above a mixture that does."], "structure": {"cell": {"a": 15.289, "b": 3.967, "c": 10.276, "beta": 117.09}, "sites": [["Pm", "4i", 0.0917, 0, 0.4454], ["Pm", "4i", 0.3608, 0, 0.2034], ["Cl", "4i", 0.1562, 0, 0.0119], ["Cl", "4i", 0.269, 0, 0.382], ["Cl", "4i", 0.4504, 0, 0.7696]], "relaxed_in": "r²SCAN+rVV10", "starting_structure": "a calculated one from the Open Quantum Materials Database"}, "values": {"band_gap_eV": 1.08, "gap_type": "indirect", "valence_top_at": "near k = (0, 0.41, 0.5)", "conduction_bottom_at": "zone-boundary point k = (0, 0, 0.5)", "least_direct_gap_eV": 1.17, "least_direct_gap_at": "zone-boundary point k = (1, 0, −0.5)"}, "ground_state": {"method": "r²SCAN+rVV10", "program": "our DFT code", "energy_above_hull_meV_per_atom": 0, "band_gap_eV": 0.62, "magnetic_order_without_4f_moments": "none"}, "run_times": {"this_property": ["Our DFT code, HSE06 single point with band energies (10 atoms, 81 k-points, bands at 10 k-points): 9.3 min on 16 vCPUs (Intel Xeon)."]}}